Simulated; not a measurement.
{"formula": "ZnIn2Te3Se", "space_group": "P1", "property": "point defect", "of": {"defect": "In on Zn's site"}, "method": {"name": "HSE06 supercell at one k-point, with the atoms held where r²SCAN+rVV10 left them after a search in PBEsol, and corrected for its size", "program": "VASP 6.6.1, with our DFT code for the band gap and the permittivities, and pydefect 0.10.1 for the correction"}, "notes": ["Charges from +1 to −1 were calculated, in a supercell of 49 atoms whose images lie 11.3 Å apart. There, at one mean-value k-point, away from Γ, VASP relaxed twelve defect structures with PBEsol, and then, with r²SCAN+rVV10, the best at each charge that the defect held. A relaxation stops, often at its first step in the second functional, once it is predicted to gain under 4 meV more in the first or 8 meV in the second, and that gain is counted. One that runs out of steps may have up to 50 meV left. The size correction (after Kumagai and Oba) uses a static permittivity of 11.1 to 11.8 by axis.", "Only the nearest neighbours are listed, so longer bonds may be left out.", "A shallow level's depth isn't the hybrid's own, since the model takes its mass and permittivity from the study in r²SCAN.", "The remaining notes are on the crystal's structure and ground state.", "The gap in r²SCAN+rVV10 is typically 20 to 30% too narrow, by our tests.", "With spin–orbit coupling a gap in r²SCAN+rVV10 is usually too narrow, so it needn't be nearer the real one than the gap without."], "values": {"host_band_gap_eV": 1.64, "stable_charges": [1, 0], "transition_levels": [{"charges": "+1/0", "above_valence_band_eV": 1.63, "below_conduction_band_eV": 0.02, "kind": "shallow donor"}]}, "structure": {"cell": {"a": 6.047, "b": 6.06, "c": 7.409, "alpha": 65.96, "beta": 65.98, "gamma": 89.43}, "sites": [["Zn", "1a", 0, 0, 0], ["In", "1a", 0.2355, 0.7572, 0.4841], ["In", "1a", 0.4818, 0.5195, 0.9975], ["Te", "1a", 0.393, 0.3567, 0.7263], ["Te", "1a", 0.6425, 0.1416, 0.2621], ["Te", "1a", 0.8585, 0.9348, 0.7283], ["Se", "1a", 0.0877, 0.6283, 0.247]], "relaxed_in": "r²SCAN+rVV10", "starting_structure": "a calculated one from the Open Quantum Materials Database"}, "ground_state": {"method": "r²SCAN+rVV10", "program": "our DFT code", "energy_above_hull_meV_per_atom": 9, "magnetic_order": "none"}, "notes_on_the_results": {"notes": ["VASP then ran HSE06 on four of the defect's structures and on the perfect cell, with the atoms held. Those are the states that were stable in r²SCAN or might become so, and the hybrid hasn't tested any other charge. The valence-band top is the perfect cell's highest level, moved by r²SCAN's step from its k-point to the true top, and the gap of 1.6 eV is HSE06's by our DFT code. These values leave out spin–orbit coupling, which narrows the ground state's gap by 0.21 eV.", "As the Fermi level rises through the gap, the defect's charge goes from +1 to 0. (+1/0) is shallow: no deeper state of its electron was found, and a hydrogen-like model with a calculated band mass of 0.15 free-electron masses binds it by roughly 0.016 eV. No negative state was found to be stable in the gap (though the crossing (+1/−1) lies only 0.19 eV inside the conduction band).", "Counting from the valence-band top, the study from r²SCAN+rVV10's energies, in the same gap, has (+1/0) shallow, about 0.016 eV from the conduction-band bottom by a hydrogen-like model.", "At a charge of +1, it has 1 Se at 2.62 Å and 3 Te at 2.79 Å, where Zn had 1 Se at 2.47 Å and 3 Te at 2.65 Å."], "on_the_method": {"known_error": "This sort of defect wasn't checked systematically, but donors' levels deeper than 0.1 eV were 0.3 eV from measured ones on average, and anion vacancies' 0.5 eV."}}, "run_times": {"this_property": ["Our DFT code, r²SCAN single point, 2 runs (7 atoms): 15 s (48 k-points) and 35 s (180 k-points) on 4 vCPUs (AMD EPYC).", "Our DFT code, r²SCAN single point with band energies (7 atoms, 48 k-points, bands at 196 k-points): 14 s on 16 vCPUs (AMD EPYC).", "Our DFT code, r²SCAN single point with band energies (7 atoms, 48 k-points, bands at 22 k-points): 16 s on 4 vCPUs (AMD EPYC).", "Our DFT code, HSE06 single point with band energies (7 atoms, 100 k-points, bands at 3 k-points): 2.4 min on 32 vCPUs (Intel Xeon).", "Our DFT code, r²SCAN single point with band energies (7 atoms, 100 k-points, bands at 4 k-points): 20 s on 4 vCPUs (Intel Xeon).", "Our DFT code, r²SCAN DFPT Γ-point phonons, permittivity and Born charges with their ground state (7 atoms, 120 k-points, 448-point k-mesh for the density and further k-points of its own for the field's response): 4.7 min on 16 vCPUs (Intel Xeon).", "pydefect, finite-size charge corrections, 21 runs: 2 to 3 s each on 4 vCPUs, summing to 44 s.", "Its runs, timed or not, include those on the perfect crystal, and the semilocal search for the defect's structures."]}}